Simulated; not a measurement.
{"property": "adsorption energy", "adsorbate": "N2", "adsorbate_name": "nitrogen", "adsorbate_formula": "N2", "surface": "bare TiN(100)", "series": ["Adsorption of light diatomic gases on bare TiN(100), changing the molecule", "Adsorption of N2 on the metals, nitrides and oxides that meet in selective deposition, changing the surface"], "definition": "The energy of the slab with one adsorbate, less those of the relaxed clean slab and the free adsorbate, so that a negative one means binding. It has no zero-point, thermal or spin–orbit term.", "method": "Plane-wave PAW DFT, with a dipole correction and Gaussian smearing of 0.2 eV, extrapolated to none. r²SCAN+rVV10 relaxed the slabs at a cutoff of 570 eV with a shifted 2×2 mesh, and their energies are single points with a Γ-centred 3×3 mesh. rev-vdW-DF2, vdW-DF2 and RPBE each relaxed the lowest structure and its references again, with no search of its own (so a looser form may be lower in it) and with the slab scaled to its own lattice, at 510 eV (570 for vdW-DF2). The free adsorbate is in a box, at Γ with 0.01 eV of smearing. The DFT code's cutoffs are the middle of a smooth edge, and its single points have its search for lower electronic states. The slab's runs have no spin.", "slab": "The slab was cut from the bulk crystal, with 4 atomic layers. The lowest 2 are held at the bulk's places. Its cell has 52 Ti and 52 N, and one adsorbate on one side, which is 0.86 per nm².", "search": "The learned potential PET-MAD with D3 and another learned potential proposed poses from 208 starts and 24 further moves. DFT took a few steps in 6 trials, and went on to relax 3. The search was for the whole molecule, and didn't look for its reactions, whose products may lie much lower. Starts were put in contact, so a barrier may lie between the gas and a structure here.", "known_errors": "Against 5 measured energies of small molecules on RuO₂, IrO₂ and TiN, r²SCAN+rVV10 failed our check. It missed them by 0.47 eV on average (41% of their mean), mostly binding too strongly. The other methods' errors in the energies were 31% in rev-vdW-DF2, 17% in vdW-DF2 and 36% in RPBE. Against the RPA on its own structures, on Cu, Ru, Mo and TiN, r²SCAN+rVV10 bound molecules more strongly by 0.42 eV on average (44%, in 38 cases), and atoms and radicals by 0.45 eV (12%, in 17). rev-vdW-DF2 did so by 21% and 13%. In 70 random cases, two searches that were at least as thorough as this one differed by over 0.05 eV in five (by up to 1.2 eV, or about 50%), and in a sixth only one of them found a minimum with the molecule whole. So a lower structure is missed in a few per cent or more. In 25 cases, 1.3 to 2 times the area moved the energy by 0.02 eV on average (1%), and 0.19 at most. On ten metallic faces two more held layers moved CO's and O's energies by 0.06 eV on average (2%), and by 0.13 at most. ", "doubts": ["Some of these results are doubtful; see the notes after them."], "adsorption_energy_eV": {"r²SCAN+rVV10": -0.54, "rev-vdW-DF2": -0.47, "vdW-DF2": -0.43, "RPBE": -0.12}, "agreement": "The 4 functionals agree on the sign. They span 0.42 eV, or 78% of r²SCAN+rVV10's value.", "in_r²SCAN+rVV10": {"geometry": {"about": "A bond here is a distance within 0.4 Å of the sum of two covalent radii, or 0.3 Å with H.", "binding": "1 of its N is bonded to 1 Ti of the surface.", "bonds_to_the_surface": {"adsorbate N to surface Ti (which had 5 N among its neighbours)": {"ang": [2.17], "bond_index_ICOBI": [0.37]}}, "height_of_its_lowest_N_over_the_outermost_N_and_Ti_ang": 2.18, "its_most_changed_bonds_free_and_adsorbed_ang": {"N–N": [[1.092, 1.107]]}, "largest_move_in_the_slab_but_for_H_ang": {"Ti": 0.09}, "shortest_distance_to_its_periodic_images_ang": 10.77}, "parts_of_the_energy_eV": {"straining_the_slab": 0.1, "straining_the_adsorbate": 0.02, "joining_the_two_in_those_shapes": -0.66}, "rVV10's_term_within_the_whole_eV": -0.13, "bader_charges_e": {"net_on_the_adsorbate's_atoms": -0.22, "at_its_closest_bonds_before_and_after": {"adsorbate N": [0.0, -0.23], "surface Ti (which had 5 N among its neighbours)": [1.84, 1.84]}}, "dipole_of_the_free_adsorbate_debye": 0.0, "work_function_clean_and_covered_eV": [2.78, 2.99], "d_band_centre_of_the_clean_site_from_the_fermi_level_eV": {"Ti": 0.83}, "vibrations": {"about": "Harmonic and unscaled. The slab is fixed but for atoms bonded to the adsorbate (unless 6.5 or more times as heavy as their partner), so some modes are partly the slab's. The zero-point change is with all of it fixed. The adsorbed list has only modes with over 12% of their kinetic energy on the adsorbate. Modes against the surface are rough, and those under 100 cm⁻¹ aren't listed.", "free_per_cm": [2430], "adsorbed_per_cm": [2208, 328, 328, 306, 228, 228, 201], "change_of_zero_point_energy_on_adsorption_eV": 0.04}, "other_relaxed_structures": [{"binding": "Its N is near enough to the surface's Ti for a long or partial bond.", "closest_bonds": ["adsorbate N to surface Ti (which had 5 N among its neighbours), 2.99 Å"], "energy_from_the_same_zero_eV": -0.15}], "structure": {"about": "In Å, from the slab's nearest atom, with z along the outward normal.", "cell_ang": [[10.77, 0.0, 0.0], [0.0, 10.77, 0.0], [0.0, 0.0, 23.0]], "adsorbate": ["N 0.01 0.02 3.28", "N 0.01 0.01 2.17"], "nearest_atoms_of_the_slab": ["Ti 0.00 0.00 0.00", "N 2.09 0.42 0.05", "N -0.42 2.09 0.05", "N 0.42 -2.09 0.05", "N -2.09 -0.42 0.05", "Ti 1.66 2.49 -0.09", "Ti 2.49 -1.66 -0.09", "Ti -2.49 1.66 -0.09", "Ti -1.66 -2.49 -0.09", "N 0.00 0.00 -2.10"]}}, "as_the_other_functionals_relaxed_it": {"rev-vdW-DF2": {"lattice_longer_by_percent": 0.1, "bond_from_its_N_to_Ti_ang": 2.17}, "vdW-DF2": {"lattice_longer_by_percent": 2.5, "bond_from_its_N_to_Ti_ang": 2.23}, "RPBE": {"lattice_longer_by_percent": 1.2, "bond_from_its_N_to_Ti_ang": 2.25}}, "orbital_levels_from_the_vacuum_eV": {"about": "An empty level within 1.2 eV of the vacuum is left out.", "r²SCAN+rVV10": {"free_adsorbate": {"highest_filled": -10.7, "lowest_empty": -1.54}}}, "notes_on_the_results": {"doubts": ["In r²SCAN+rVV10, the DFT code gave the warning density_in_vacuum for the slab with the adsorbate.", "In rev-vdW-DF2, the DFT code gave the warning density_in_vacuum for the slab with the adsorbate.", "In RPBE, the DFT code gave the warning density_in_vacuum for the slab with the adsorbate."]}, "runs_below": "They are those on the slab with its adsorbate, and any that ran out of memory. The references' had like inputs, and are left out with their warnings. The first steps were stopped after six on purpose, which the DFT code can call a failure.", "run_times": ["relaxations with a learned potential, and not DFT (106 atoms): 15 s on one shared H100.", "search for poses with the learned potential PET-MAD-S 1.6.0 and D3 (106 atoms): 710 s on 16 vCPUs (AMD EPYC).", "r²SCAN+rVV10 first steps from several poses in the DFT code, 2 runs (106 atoms): 419 to 862 s each on 8 vCPUs (AMD EPYC).", "r²SCAN+rVV10 relaxation, 2 runs (106 atoms): 96 to 231 s each on 8 vCPUs (AMD EPYC).", "r²SCAN+rVV10 forces at displaced structures, for vibrations, in the DFT code (106 atoms): 1,588 s on 8 vCPUs (AMD EPYC).", "r²SCAN+rVV10 single point, 2 runs (106 atoms): 432 to 765 s each on 8 vCPUs (AMD EPYC).", "rev-vdW-DF2 relaxation (106 atoms): 130 s on 8 vCPUs (AMD EPYC).", "rev-vdW-DF2 single point (106 atoms): 119 s on 8 vCPUs (AMD EPYC).", "vdW-DF2 relaxation (106 atoms): 114 s on 8 vCPUs (AMD EPYC).", "vdW-DF2 single point (106 atoms): 130 s on 8 vCPUs (AMD EPYC).", "RPBE relaxation (106 atoms): 181 s on 8 vCPUs (Intel Xeon).", "RPBE single point (106 atoms): 101 s on 8 vCPUs (AMD EPYC)."]}